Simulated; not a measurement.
{"formula": "RhTe2", "space_group": "Pa-3", "property": "optical response and colour of a metal", "method": {"name": "r²SCAN", "program": "dft", "known_error": "In our tests on 21 metals, its reflectance near 633 nm missed the measured one by 4 percentage points in the median, but by 19 to 28 in copper, TiN and AuAl₂, and in an earlier test by 38 in VN."}, "notes": ["The spectrum is that of independent particles, without local fields or spin–orbit coupling. The free electrons' damping isn't calculated, but taken as 0.1 eV. The transitions between bands are smeared by 0.1 eV, and their lifetimes, which would smooth peaks and dips, are left out.", "A reflectance is a flat surface's at normal incidence, and the colour is that of its mirror reflection in daylight. They and ε are means over polarisations. The film is free-standing and has that mean ε, and the sunlight is AM1.5G. The sphere is far smaller than the wavelength, and a value for a range is a mean over photon energy.", "The lowest plasmon is taken as the first energy at which ε₁ rises through zero with an ε₂ under 2, or under 5 if that zero is sharp. The strongest peak of energy loss can lie far higher.", "The remaining notes are on the crystal's structure and ground state.", "A real form can lie above another if it is made at high pressure or temperature. DFT can also misrank two forms, as r²SCAN puts rutile above anatase, and hcp Co above bcc."], "values": {"unscreened_plasma_energy_of_free_electrons_eV": 4.01, "lowest_plasmon_eV": 5.97, "interband_onset_eV": null, "reflectance_percent": {"450 nm": 50, "550 nm": 48, "633 nm": 47, "650 nm": 46}, "permittivity_at_633_nm": {"ε1": 16, "ε2": 18}, "interband_ε2": {"0.5 eV": 39, "0.75 eV": 22, "1 eV": 13, "1.25 eV": 9.3, "1.5 eV": 9.1, "2 eV": 19, "3 eV": 19, "5 eV": 5.0}, "colour_CIELAB": {"L*": 75, "a*": 0, "b*": -1, "C*": 1}, "sunlight_absorbed_by_an_opaque_piece_percent": 51, "daylight_through_a_10_nm_film_percent": 22, "absorption_of_a_small_sphere_in_water_um2_per_um3": {"400 to 700 nm": 9.5, "700 to 1350 nm": 7.0}, "mean_interband_ε2_from_800_to_2500_nm": 17}, "structure": {"cell": {"a": 6.499}, "sites": [["Rh", "4a", 0, 0, 0], ["Te", "8c", 0.3687, 0.3687, 0.3687]], "relaxed_in": "r²SCAN", "starting_structure": "a measured one from the Crystallography Open Database"}, "ground_state": {"method": "r²SCAN", "program": "dft", "energy_above_hull_meV_per_atom": 37, "magnetic_order": "none"}, "notes_on_the_results": {"notes": ["The mean ε₁ first rises through zero at 1.16 eV, but with an ε₂ of 11 that is too damped to count as a plasmon. The lowest zero that is sharp, or has little loss, is the plasmon at 5.97 eV.", "Up to 8 eV, the mean ε₂ of the transitions between bands has a local peak of 22 at 3.6 eV. It is already over 1 at 0.3 eV, the lowest energy that is looked at, so no onset is given. A clear window, in which it stays under 1 just above the plasmon, is looked for only where the plasmon lies under 5 eV.", "Between 0.5 and 5 eV, a small sphere of it in water absorbs with its most prominent peak at 1.16 eV, where its cross-section for each volume is 10 μm² per μm³ and ε is 0.08 + 11i. By 5 eV that cross-section has risen further, to 101. The sphere's plasmon needs ε₁ near −3.5 and a small ε₂.", "The remaining notes are on the crystal's structure and ground state.", "The crystal lies 37 meV per atom above another structure of this formula, one built by analogy with a form of IrTe₂, in space group C2/m."]}, "run_times": {"this_property": ["r²SCAN single point with independent-particle optics (12 atoms, 250 k-points, 98 empty bands): 15 min on 4 vCPUs (AMD EPYC)."]}}